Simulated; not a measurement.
{"formula": "BaCu2SbAs", "space_group": "P4/nmm", "property": "Bader charges", "method": {"name": "r²SCAN, with Bader's analysis of the density", "program": "our DFT code", "known_error": "In our tests on over 100 crystals, our DFT code's and VASP's mean charges of an element differed by 0.01 e in the median, and by about 0.3 e at most, in perchlorates, where our DFT code's match a calculation with all the electrons."}, "notes": ["Sites are numbered by element in the order of the structure's list, and are given only where an element's atoms differ by 0.05 e or more.", "A Bader charge is not an oxidation state: in a salt it's usually smaller, and in an alloy it also counts how the atoms share the space.", "Our own script averages the atoms' charges, and gives any maximum of the density on a bond between two like atoms of a non-metal or metalloid to those atoms.", "Electrons between the atoms, as in an electride, count as an atom's unless the density has a maximum there.", "The values leave out spin–orbit coupling."], "values": {"mean_charges_e": {"Ba": 1.28, "Cu": 0.01, "Sb": -0.69, "As": -0.6}, "charges_of_unlike_sites_e": {"Cu1": -0.04, "Cu2": 0.05}, "mean_basin_volumes_Å3": {"Ba": 25.0, "Cu": 15.6, "Sb": 30.0, "As": 23.0}}, "structure": {"origin_choice": 2, "cell": {"a": 4.579, "c": 10.418}, "sites": [["Ba", "2c", 0.25, 0.25, 0.2585], ["Cu", "2a", 0.75, 0.25, 0], ["Cu", "2c", 0.25, 0.25, 0.6035], ["Sb", "2c", 0.25, 0.25, 0.8681], ["As", "2b", 0.75, 0.25, 0.5]], "relaxed_in": "r²SCAN", "starting_structure": "a calculated one from the Open Quantum Materials Database"}, "ground_state": {"method": "r²SCAN", "program": "our DFT code", "energy_above_hull_meV_per_atom": 10, "magnetic_order": "none"}, "run_times": {"this_property": ["Our DFT code, r²SCAN single point with Bader charges (10 atoms, 384 k-points): 37 s on 4 vCPUs (AMD EPYC)."]}}